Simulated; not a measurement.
{"formula": "SnSe", "space_group": "Pnma", "property": "the elastic constants, and the bulk, shear and Young's moduli", "method": {"name": "small strains, starting from the crystal as relaxed in MS2", "program": "VASP 6.6.1", "run_in": "MS2", "as_run": ["VASP strained the relaxed crystal, in MS2."], "by_quantity": ["bulk modulus: MS2, Hill's mean"], "in_general": "The cell is strained slightly along each independent direction, its atoms are relaxed, and the elastic constants are read from the stresses, in the ground state's own method and magnetic order. The moduli are Hill's means for a dense polycrystal at 0 K. They say how a perfect crystal gives at first, and nothing of when it yields or breaks. Our DFT code, VASP or ABINIT gives the forces and stresses, and our own scripts fit the constants to them. Outside our DFT code they also relax the atoms, and they correct VASP's stress for its cutoff."}, "notes": ["VASP strained the relaxed crystal, in MS2."], "values": {"bulk_modulus_in_GPa": 34, "shear_modulus_in_GPa": 21, "Young's_modulus_in_GPa": 53}, "structure": {"cell": {"a": 11.587, "b": 4.206, "c": 4.413}, "sites": [["Sn", "4c", 0.1174, 0.25, 0.0946], ["Se", "4c", 0.3556, 0.25, 0.0218]], "relaxed_in": "MS2", "starting_structure": "a calculated one from the Materials Project"}, "notes_on_the_results": {"notes": ["Elastic constants in GPa (atoms relaxed under strains of about 1%, x along a and y in the plane of a and b): C₁₁ = 66.5, C₁₂ = 13.9, C₁₃ = 17.6, C₂₂ = 76.1, C₂₃ = 34.5, C₃₃ = 40.4, C₄₄ = 41.6, C₅₅ = 20.2, C₆₆ = 19.2.", "A polycrystal, by Hill's mean: bulk modulus 33.8 GPa, shear modulus 21.2 GPa, Young's modulus 52.7 GPa, Poisson's ratio 0.24."]}, "run_times": {"this_calculation": ["The learned potential PET-OMat, finite-difference Hessian to precondition DFT's relaxation, 7 runs (8 atoms): 9 to 12 s each on 4 vCPUs (Intel Xeon), summing to 71 s.", "VASP, MS2 relaxation in a fixed cell for the elastic constants, 7 runs (8 atoms, 240 k-points): from 9.7 min (4 steps) to 21 min (6 steps) on 16 vCPUs, summing to 96 min.", "VASP, MS2 single point for the elastic constants (8 atoms, 240 k-points): 7.3 min on 4 vCPUs (Intel Xeon).", "Together these used 26 vCPU-hours."]}}